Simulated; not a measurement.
{"formula": "Sr3Nb2O8", "space_group": "R-3m", "property": "point defect", "of": {"defect": "O vacancy", "site_is_one_of": [["O", "6c", 0, 0, 0.3131], ["O", "18h", 0.1629, 0.8371, 0.1008]]}, "method": {"name": "r²SCAN supercell at one k-point, searched from several starting structures in PBEsol, corrected for its size, and set against HSE06's band edges", "program": "VASP 6.6.1, with our DFT code for the band edges and the permittivity, and pydefect 0.10.1 for the correction", "known_error": "Seven anion vacancies' levels were 0.6 eV from measured ones on average; formation energies were 0.5 eV off for Schottky and Frenkel pairs, nearly all in halides, and a like calculation of neutral oxygen vacancies was 0.8 eV off."}, "notes": ["The remaining notes are on the crystal's structure and ground state.", "In a wide-gap oxide of Ti, V, Nb, Ta, Mo or W, the gap in r²SCAN is typically 0 to 15% below the measured edge of absorption, by our tests."], "caution": "Some of these results are doubtful; see the notes after them.", "structure": {"cell": {"a": 5.927, "c": 20.098}, "sites": [["Sr", "3a", 0, 0, 0], ["Sr", "6c", 0, 0, 0.1945], ["Nb", "6c", 0, 0, 0.404], ["O", "6c", 0, 0, 0.3131], ["O", "18h", 0.1629, 0.8371, 0.1008]], "relaxed_in": "r²SCAN", "starting_structure": "a calculated one from the Alexandria database"}, "values": {"stable_charges": null, "transition_levels": null, "formation_energy_with_fermi_level_at_valence_band_top_eV": null, "formation_energy_with_fermi_level_in_mid_gap_eV": null}, "ground_state": {"method": "r²SCAN", "program": "our DFT code", "energy_above_hull_meV_per_atom": 62, "magnetic_order": "none"}, "notes_on_the_results": {"notes": ["By its imaginary polar vibration the perfect crystal would distort at 0 K, and these numbers are for the undistorted form.", "Charges from +2 to 0 were calculated, in a supercell of 52 atoms whose images lie 9.6 Å apart. There, at one mean-value k-point, away from Γ, VASP relaxed three defect structures with PBEsol, and then, with r²SCAN, the best at each charge that the defect held. A relaxation stops, often at its first step in the second functional, once it is predicted to gain under 4 meV more in the first or 8 meV in the second, and that gain is counted. One that runs out of steps may have up to 50 meV left. The size correction (after Kumagai and Oba) uses a static permittivity taken as 9 to 95 by axis. In our DFT code's perturbation theory with r²SCAN a polar vibration is imaginary, at 37i cm⁻¹, so the crystal has no static permittivity of its own, and that vibration is taken as real and very soft.", "The band edges are HSE06's, by our DFT code, 5.8 eV apart. Aligned by the mean electrostatic potential, HSE06's valence-band top lies 0.71 eV below r²SCAN's, and its conduction-band bottom 0.11 eV above r²SCAN's, whose gap is 5.01 eV with the supercell's settings. Unless it is said below, a deep level stays put while those edges move, so its depth changes by that edge's shift.", "The defect's levels aren't settled, since at a charge of +2 and 0 the whole cell rearranged. Started from the same rearrangement, the perfect supercell falls by 1.19 eV in PBEsol, so at the search's rough settings the crystal itself isn't stable.", "These further numbers aren't settled. States at a charge of +2 and 0 aren't counted, since the whole cell rearranged. If they are counted, then by r²SCAN's own states, at +2 and 0, (+2/0) lies 1.57 eV below the conduction-band bottom. A rearranged cell's energy may include the 1.19 eV that the perfect supercell gains too. The formation energy in mid-gap is then −2.76 eV, under the conditions of growth that favour the defect most."]}, "run_times": {"this_property": ["Our DFT code, r²SCAN single point (13 atoms, 4×4×4 k-mesh): 6 s on 4 vCPUs (Intel Xeon 6975P-C).", "Our DFT code, HSE06 single point with band energies (13 atoms, 25 k-points, bands at 2 k-points): 27 s on 16 vCPUs (AMD EPYC).", "Our DFT code, r²SCAN single point with band energies (13 atoms, 108 k-points, bands at 4 k-points): 13 s on 4 vCPUs (Intel Xeon Platinum 8259CL).", "Our DFT code, r²SCAN DFPT Γ-point phonons, permittivity and Born charges with their ground state (13 atoms, 4×4×4 k-mesh, further k-points of its own for the field's response): 18 s on 16 vCPUs (AMD EPYC).", "pydefect, finite-size charge corrections, 3 runs: 2 to 3 s each on 4 vCPUs (AMD EPYC), summing to 8 s.", "Its runs, timed or not, include those on the perfect crystal, and any on an element, but not those behind its hull of competing phases."]}}